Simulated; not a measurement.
{"formula": "Y3VPt12", "space_group": "P4/mmm", "property": "magnetic ground state among collinear orders", "method": {"name": "r²SCAN", "program": "dft", "known_error": "On metals of V to Ni other than oxides and halides in our tests, it told rightly whether a magnet has a net moment or is an antiferromagnet in 82 of 96, made strong magnets' net moments 14% too large on average, and gave moments to 13 of 22 that have no magnetic order. Its competing phases and elements may have used any of our builds. Put on one zero, their energies agreed within 0.13 meV per atom in nine of ten, but about one magnetic run in fifty ended in another state."}, "notes": ["The moments are spins alone, and a site's is that within a sphere whose radius is about 0.4 of its atom's shortest bond.", "A label such as Pt2 counts that element's sites, in the structure's order.", "The values with spin–orbit coupling rest on a further run, with no atom moved and the spins started along c. All the others leave it out.", "The polarisation is averaged over about 0.1 eV.", "Moments that are too large can reverse the polarisation's sign, as they do in iron.", "In our tests r²SCAN made most magnetic metals' net moments too large, a few by over half. A weak moment can be several times too large, and even a large one may not be real."], "caution": "Some of these results are doubtful; see the notes after them.", "values": {"magnetic_order": "ferromagnetic", "kind_of_order_is_decided_in_this_method": false, "net_moment_μB_per_formula_unit": 0.86, "magnetisation_T": 0.038, "site_moments_μB": {"V": 1.35, "Pt2": -0.12, "Pt5": -0.06}, "spin_polarisation_at_fermi_level_percent": 17, "with_spin_orbit": {"sizes_of_spin_moments_μB": {"V": 1.2}, "net_spin_moment_μB_per_formula_unit": 0.51}, "without_it_on_the_same_k_points": {"sizes_of_spin_moments_μB": {"V": 1.23}, "net_spin_moment_μB_per_formula_unit": 0.52}, "list_of_orders": [{"order": "parallel spins", "energy_meV_per_magnetic_atom": 0}, {"order": "spins opposed in all of the V–V pairs at 4.04 Å and all at 16.24 Å", "energy_meV_per_magnetic_atom": 2.8}, {"order": "spins opposed in none of the V–V pairs at 4.04 Å and all at 16.24 Å", "energy_meV_per_magnetic_atom": 4.7}, {"order": "spins opposed in all of the V–V pairs at 4.04 Å and none at 16.24 Å", "energy_meV_per_magnetic_atom": 7.0}]}, "structure": {"cell": {"a": 4.043, "c": 16.22}, "sites": [["Y", "1a", 0, 0, 0], ["Y", "2g", 0, 0, 0.2546], ["V", "1b", 0, 0, 0.5], ["Pt", "1c", 0.5, 0.5, 0], ["Pt", "1d", 0.5, 0.5, 0.5], ["Pt", "2h", 0.5, 0.5, 0.2578], ["Pt", "4i", 0, 0.5, 0.1284], ["Pt", "4i", 0, 0.5, 0.3871]], "relaxed_in": "r²SCAN", "starting_structure": "a calculated one from the Alexandria database"}, "ground_state": {"method": "r²SCAN", "program": "dft", "energy_above_hull_meV_per_atom": 11}, "notes_on_the_results": {"notes": ["By their coarse meshes of k-points, the list's energies can be several meV off.", "The magnetic order is undecided, since the lowest states are too close to rank with confidence. One of them has opposed spins and no net moment, and the values are for another.", "This is the lowest state found from eight collinear starts. The list's distances and energies, per V, are from rougher runs with fewer k-points, on the structure relaxed from parallel spins. With the two compared states relaxed and with the full k-points, the best other state lies 2.2 meV per V higher. The list leaves out further states, from +18.2 up."]}}